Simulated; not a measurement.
{"formula": "BaLa4Cu5O12", "space_group": "P4/m", "property": "magnetic ordering temperature, exchange couplings and magnons", "method": {"name": "r²SCAN linear response, with a classical Monte Carlo", "program": "The DFT code and UppASD 6.0.2", "known_error": "On insulators it came within a fifth of the measured ordering temperature for 10 of 16 in our first test, but within a quarter for only 3 of 11 in a second, where it gave 0.5 to 5 times the measured one."}, "notes": ["The spins are turned slightly, with all the electrons free to relax, and the energy is mapped on E = −Σ J e·e over pairs of unit vectors, so a positive J favours parallel spins.", "The magnons are from linear spin-wave theory without anisotropy.", "The response is on a k-mesh of 54 points, with 452 empty bands and a smearing of 0.05 eV.", "The response leaves out the U with which the crystal was relaxed.", "The Curie–Weiss temperature is much rougher than an ordering temperature, and can have the wrong sign where couplings compete.", "A coupling's neighbours are the number of such pairs that an atom of its first site has, on average.", "On Cu, r²SCAN's magnons are probably too high, as Sr₂CuO₂Cl₂'s are by over half.", "An element's sites are numbered as they come in the structure.", "The remaining notes are on the crystal's structure and ground state.", "In our tests on ten oxides and oxychlorides of divalent Cu, the gap in r²SCAN with a U missed measured ones by 0.4 eV on average, and was from 1.0 too narrow to 0.4 too wide.", "r²SCAN+U can choose the wrong magnetic order, or give one to a crystal that really has none."], "structure": {"cell": {"a": 8.684, "c": 3.853}, "sites": [["Ba", "1a", 0, 0, 0], ["La", "4j", 0.2014, 0.3737, 0], ["Cu", "1d", 0.5, 0.5, 0.5], ["Cu", "4k", 0.0955, 0.6712, 0.5], ["O", "4j", 0.0891, 0.6513, 0], ["O", "4k", 0.1055, 0.2332, 0.5], ["O", "4k", 0.2873, 0.5526, 0.5]], "relaxed_in": "r²SCAN+U (U = 3 eV on Cu)", "starting_structure": "a calculated one from the Materials Project"}, "values": {"neel_temperature_K": 259, "mean_field_temperature_K": 459, "curie_weiss_temperature_K": -368, "model_keeps_the_order": true, "magnon_bandwidth_meV": 490, "fastest_magnon_speed_km_per_s": 190, "slowest_magnon_speed_km_per_s": 73, "mean_spins_with_what_they_induce_μB": {"Cu1": 0.48, "Cu2": 0.59}, "chief_couplings": [{"pair": "Cu2–Cu2", "distance_Å": 3.4, "neighbours": 1, "spins": "parallel", "J_meV": -0.6}, {"pair": "Cu2–Cu2", "distance_Å": 3.85, "neighbours": 2, "spins": "opposed", "J_meV": -34.7}, {"pair": "Cu2–Cu2", "distance_Å": 4.21, "neighbours": 2, "spins": "parallel", "J_meV": 3.7}, {"pair": "Cu2–Cu2", "distance_Å": 5.39, "neighbours": 2, "spins": "parallel", "J_meV": 1.2}, {"pair": "Cu2–Cu2", "distance_Å": 7.71, "neighbours": 2, "spins": "parallel", "J_meV": 3.2}, {"pair": "Cu1–Cu2", "distance_Å": 3.81, "neighbours": 4, "spins": "opposed", "J_meV": -29.0}, {"pair": "Cu1–Cu1", "distance_Å": 3.85, "neighbours": 2, "spins": "opposed", "J_meV": -5.9}]}, "ground_state": {"method": "r²SCAN+U", "program": "dft", "energy_above_hull_meV_per_atom": 12, "magnetic_order": "antiferromagnetic"}, "notes_on_the_results": {"notes": ["In this calculation it is an insulator.", "All of one atom's couplings add up to: Cu1 +123, Cu2 +118 meV. In such a sum each counts as positive where it favours this order. The model fades them out between 7 and 14 Å, and each sum is of the faded ones, though the chief couplings are given whole. In the model, parallel spins lie 109 meV per spin above this order, with the structure held.", "In the model this order is stable against every small turn, so no spiral, canting or other order lies lower.", "With the same couplings, quantum spins that all had one S would have mean-field and Curie–Weiss temperatures (S + 1)/S times as large as these classical ones. But the model's moments differ in size, and if the real spins do too, no such factor holds."]}, "run_times": {"this_property": ["r²SCAN single point (44 atoms, 36 k-points, spin-polarised, light settings): 37 s on 16 vCPUs (AMD EPYC).", "r²SCAN single point with exchange couplings (44 atoms, 54 k-points, spin-polarised): 27 min on 16 vCPUs (AMD EPYC).", "UppASD, classical Heisenberg Monte Carlo temperature scan with the model's ground state and spin waves (10 spins and 950 couplings per cell, supercells of some thousands of spins): 18 s on 16 vCPUs (Intel Xeon).", "Together these used 7.5 vCPU-hours."]}}